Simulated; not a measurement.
{"subject": "Segregation of Si in place of Co to the coincidence interface of B20 CoSi(001) with Ru(0001)", "series": ["Guests in place of Co at the coincidence interface of B20 CoSi(001) with Ru(0001), in which the guest changes", "Si in place of Co at the interfaces of CoSi (B20), in which the other material or the faces that meet changes"], "method": "Plane-wave PAW r²SCAN, at a cutoff of 510 eV, with no spin–orbit coupling, zero-point energy or entropy. The periodic cell has 180 sites and one guest for every 0.96 nm² of the interface, 9.8 Å from its images. Its size is fixed, and its second interface, whose atoms are held, is 13.6 Å away across the CoSi. The learned potential PET-MAD proposed forms at the interface from 69 starts. r²SCAN relaxed 8 of those forms, mostly the likeliest to be lowest. The perfect crystal, in a cell of 128 sites, was searched likewise. A guest beside a vacancy wasn't tried, and a large one may lie lower there. Nor was it tried on the sites of the Ru or inside that, where it may lie lower. Relaxations ran to 0.015 eV/Å, looser than the program's default, on 4 k-points with a Gaussian smearing of 0.25 eV. Each energy is a single point on 26 k-points, at a smearing of 0.15 eV, with a search for lower electronic states, extrapolated to no smearing. In those the program solves a few k-points and interpolates to the rest, which isn't its default, and the search's trials take a coarser mesh. The other cells' meshes are about as dense. The other methods are such single points on r²SCAN's lowest structures, scaled to their own volume of CoSi: PBEsol (390 eV, lengths × 1.0007) and RPBE (390 eV, lengths × 1.0174). Neighbours are an element's atoms up to 1.25 times as far as its nearest. A segregation energy is a form's energy less that of the guest's lowest form in the perfect crystal, so a negative one means that the interface binds it. The perfect crystal's lowest form was also relaxed in r²SCAN in a cell of 432 sites. That changes its lowest energy by -0.35 eV in r²SCAN, and the segregation energies count from there. PBEsol and RPBE take r²SCAN's change. Whether the guest would dissolve or precipitate isn't tested.", "known_errors": "In our tests on 6 cases at interfaces, twice the area moved the lowest segregation energy by 0.04 eV on average (8% of the mean size, and at most 0.11 eV), and the change in the work of separation by 0.07 eV on average (8% of the mean size, and at most 0.18 eV). Harder searches on other potentials found a form over 0.05 eV lower, in the bulk or at the interface, in none of 20 random cases, and on the faces in 4 of 20. None of those tests had a compound wire or SiO2. ", "lab_check": "Too few measurements could be compared to pass or fail our segregation energies at interfaces. Against the only one, a loosely measured enthalpy at Al's interface with Al₂O₃, r²SCAN bound the guest too weakly, by 57% of the measured size.", "clean_interface": {"method": "r²SCAN", "surface_cells_of_wire_and_partner": [5, 15], "angle_between_their_shortest_lattice_vectors_deg": 11.6, "wire_strain_percent": 0, "partner_principal_strains_percent": [2.5, -1.4], "wire_thickness_A": 13.6, "partner_thickness_A": 8.5, "wire_atoms_in_a_full_layer": 20, "wire_atoms_added_at_the_interface": 0, "wires_outer_layers": [{"atoms": 20, "spacing_from_the_partners_first_layer_A": 2.33}], "pairs_across_the_interface": {"Co-Ru": {"shortest_A": 2.32, "within_3.26_A": {"pairs_per_nm2": 27.1, "mean_A": 2.82}}, "Si-Ru": {"shortest_A": 2.28, "within_3.08_A": {"pairs_per_nm2": 25.0, "mean_A": 2.67}}}, "work_of_separation_J_m2": 3.57, "work_of_parting_one_layer_within_the_wire_J_m2": 3.4, "doubts": ["Some of these results are doubtful; see the notes after them."], "found_by": "learned potentials' searches over translations and the number of the wire's formula units, with the lowest forms relaxed in r²SCAN. The orientation and termination were chosen, and the interface was kept sharp.", "notes_on_the_results": {"doubts": ["It has an electronic state 0.23 eV a cell below the one in which it was relaxed."]}}, "doubts": ["Some of these results are doubtful; see the notes after them."], "in_the_perfect_crystal": [{"form": "in place of Co", "r²SCAN": {"site_without_the_guest": {"neighbours": "7 Si at a mean 2.35 Å and 6 Co at a mean 2.70 Å", "Voronoi_volume_A3": 10.5}, "guest_to_neighbours_A": {"Si": [2.43, 2.48, 2.48, 2.48, 2.55, 2.55, 2.55], "Co": [2.52, 2.52, 2.52, 2.6, 2.6, 2.6]}, "guest_Voronoi_volume_A3": 11.2, "largest_move_of_the_host_A": 0.18, "guest_Bader_charge_e": 0.26}}], "at_the_interface": [{"form": "in place of Co, 1.1 Å from the plane", "such_places_per_nm2": 1.04, "r²SCAN": {"site_without_the_guest": {"neighbours": "5 Si at a mean 2.31 Å, 2 Ru at a mean 2.52 Å and 3 Co at a mean 2.61 Å", "Voronoi_volume_A3": 11.0}, "guest_off_that_site_A": 0.34, "guest_to_neighbours_A": {"Co": [2.24, 2.42], "Ru": [2.27, 2.43, 2.74], "Si": [2.33, 2.5, 2.5, 2.65, 2.71]}, "guest_Voronoi_volume_A3": 11.3, "largest_move_of_the_host_A": 0.3, "guest_Bader_charge_e": 0.56, "segregation_energy_eV": -2.37}}, {"form": "in place of Co, 1.1 Å from the plane", "such_places_per_nm2": 1.04, "r²SCAN": {"site_without_the_guest": {"neighbours": "5 Si at a mean 2.29 Å, 3 Ru at a mean 2.60 Å and 3 Co at a mean 2.60 Å", "Voronoi_volume_A3": 10.6}, "guest_to_neighbours_A": {"Co": [2.32, 2.5, 2.52], "Si": [2.32, 2.51, 2.54, 2.57, 2.86], "Ru": [2.33, 2.48, 2.66]}, "guest_Voronoi_volume_A3": 11.5, "largest_move_of_the_host_A": 0.44, "guest_Bader_charge_e": 0.4, "segregation_energy_eV": -2.32}}, {"form": "in place of Co, 1.0 Å from the plane", "such_places_per_nm2": 1.04, "r²SCAN": {"site_without_the_guest": {"neighbours": "5 Si at a mean 2.33 Å, 3 Ru at a mean 2.65 Å and 3 Co at a mean 2.65 Å", "Voronoi_volume_A3": 11.2}, "guest_to_neighbours_A": {"Ru": [2.28, 2.56, 2.71], "Co": [2.34, 2.46, 2.91], "Si": [2.36, 2.42, 2.44, 2.64, 2.89]}, "guest_Voronoi_volume_A3": 11.7, "largest_move_of_the_host_A": 0.32, "guest_Bader_charge_e": 0.5, "segregation_energy_eV": -2.0}}, {"form": "in place of Co, 1.1 Å from the plane", "such_places_per_nm2": 1.04, "r²SCAN": {"site_without_the_guest": {"neighbours": "6 Si at a mean 2.37 Å, 5 Co at a mean 2.66 Å and 3 Ru at a mean 3.13 Å", "Voronoi_volume_A3": 11.5}, "guest_off_that_site_A": 0.72, "guest_to_neighbours_A": {"Co": [2.25, 2.32], "Ru": [2.43, 2.49, 2.73], "Si": [2.47, 2.51, 2.61, 2.74, 2.74, 2.98]}, "guest_Voronoi_volume_A3": 12.4, "largest_move_of_the_host_A": 0.65, "guest_Bader_charge_e": 0.51, "segregation_energy_eV": -2.0}}, {"form": "in place of Co, 1.0 Å from the plane", "such_places_per_nm2": 1.04, "r²SCAN": {"site_without_the_guest": {"neighbours": "5 Si at a mean 2.30 Å, 3 Ru at a mean 2.66 Å and 3 Co at a mean 2.70 Å", "Voronoi_volume_A3": 11.1}, "guest_to_neighbours_A": {"Ru": [2.28, 2.61], "Co": [2.37, 2.45, 2.67], "Si": [2.41, 2.46, 2.48, 2.56, 2.59]}, "guest_Voronoi_volume_A3": 11.7, "largest_move_of_the_host_A": 0.34, "guest_Bader_charge_e": 0.48, "segregation_energy_eV": -1.95}}, {"form": "in place of Co, 1.0 Å from the plane", "such_places_per_nm2": 1.04, "r²SCAN": {"site_without_the_guest": {"neighbours": "5 Si at a mean 2.32 Å, 3 Ru at a mean 2.59 Å and 3 Co at a mean 2.66 Å", "Voronoi_volume_A3": 11.2}, "guest_to_neighbours_A": {"Si": [2.34, 2.5, 2.54, 2.6, 2.71], "Ru": [2.38, 2.39, 2.52], "Co": [2.48, 2.55, 2.57]}, "guest_Voronoi_volume_A3": 11.6, "largest_move_of_the_host_A": 0.24, "guest_Bader_charge_e": 0.42, "segregation_energy_eV": -1.92}}, {"form": "in place of Co, 0.7 Å from the plane (the roomiest site)", "such_places_per_nm2": 1.04, "r²SCAN": {"site_without_the_guest": {"neighbours": "6 Si at a mean 2.37 Å, 5 Co at a mean 2.74 Å and 4 Ru at a mean 3.33 Å", "Voronoi_volume_A3": 12.0}, "guest_off_that_site_A": 1.03, "guest_to_neighbours_A": {"Ru": [2.34, 2.36, 2.67], "Si": [2.4, 2.49, 2.59, 2.69], "Co": [2.41, 2.45]}, "guest_Voronoi_volume_A3": 12.7, "largest_move_of_the_host_A": 0.46, "guest_Bader_charge_e": 0.46, "segregation_energy_eV": -1.79}}, {"form": "in place of Co, 3.1 Å from the plane (the tightest site)", "such_places_per_nm2": 1.04, "r²SCAN": {"site_without_the_guest": {"neighbours": "7 Si at a mean 2.35 Å and 6 Co at a mean 2.71 Å", "Voronoi_volume_A3": 10.5}, "guest_to_neighbours_A": {"Co": [2.33, 2.49, 2.52, 2.6, 2.71, 2.72], "Si": [2.44, 2.44, 2.46, 2.55, 2.55, 2.57, 2.57]}, "guest_Voronoi_volume_A3": 11.2, "largest_move_of_the_host_A": 0.36, "guest_Bader_charge_e": 0.25, "segregation_energy_eV": -0.44}}], "lowest_form": {"segregation_energy_eV": {"r²SCAN": -2.37, "PBEsol": -2.39, "RPBE": -2.31}, "agreement": "The methods agree on the sign. In r²SCAN, PBEsol and RPBE the interface binds the guest. They span 0.08 eV, or 3% of the largest."}, "cohesion": {"method": "The cell is parted between its two materials by 13 Å of vacuum, with a dipole correction, and relaxed. The change in the work of separation is the guest's energy on the faces less that in its lowest form at the interface (Rice and Wang's measure), so a positive one strengthens it and a negative one embrittles it. This is ideal brittle parting, with no plasticity, and it matters only as far as the guest gathers there. r²SCAN relaxed 3 of the potential's forms on the faces. The two materials stay joined at the cell's second interface.", "lab_check": "This sort missed its lab check, of the sign of a guest's effect on adhesion. With the guest in the lowest form that counted on either face, r²SCAN (in some cases r²SCAN+rVV10) had the right sign in 12 of 13 cases where it lowers a measured adhesion, and in 6 of 11 where it raises one (3 of 11 before we found values on oxides' faces unsound, and stopped counting them). With the guest kept on the wire's face those were 9 of 13 and 9 of 11. Most of the measurements are loose, and a bare face can be far more reactive than a real one.", "doubts": ["Some of these results are doubtful; see the notes after them."], "with_the_guest_on_the_face_of_the_wire": {"form": "in place of Co, in the outermost plane of the face of CoSi", "r²SCAN": {"site_without_the_guest": {"neighbours": "5 Si at a mean 2.31 Å and 3 Co at a mean 2.67 Å"}, "guest_to_neighbours_A": {"Si": [2.36, 2.45, 2.46, 2.57, 2.73], "Co": [2.45, 2.56, 2.7]}, "largest_move_of_the_host_A": 0.22, "guest_Bader_charge_e": -0.1, "change_in_work_function_eV": 0.0, "segregation_energy_eV": -2.15}, "change_in_work_of_separation_eV_per_guest": {"r²SCAN": 0.23, "PBEsol": 0.01, "RPBE": 0.14}, "at_this_coverage": {"r²SCAN": {"J_m2": 0.04, "percent_of_the_clean_work": 1.1}}, "agreement": "In r²SCAN and RPBE it raises the work of this parting, which isn't the easiest. In PBEsol the value is within 0.05 eV of zero. They span 0.22 eV, or 96% of the largest."}, "with_the_guest_on_the_face_of_the_other_material": {"form": "1.6 Å beyond the outermost plane of the face of Ru, with one Co site left empty on the other face", "r²SCAN": {"site_without_the_guest": {"neighbours": "5 Si at a mean 2.30 Å and 3 Co at a mean 2.67 Å"}, "guest_to_neighbours_A": {"Ru": [2.33, 2.34, 2.35]}, "largest_move_of_the_host_A": 0.2, "guest_Bader_charge_e": 0.56, "change_in_work_function_eV": 0.01, "segregation_energy_eV": -2.93}, "change_in_work_of_separation_eV_per_guest": {"r²SCAN": -0.56, "PBEsol": -0.61, "RPBE": -0.52}, "at_this_coverage": {"r²SCAN": {"J_m2": -0.09, "percent_of_the_clean_work": -2.6}}, "agreement": "The methods agree on the sign. In r²SCAN, PBEsol and RPBE it lowers the work of separation of the interface. They span 0.09 eV, or 15% of the largest."}, "notes_on_the_results": {"doubts": ["In r²SCAN and RPBE, on the faces, the cell without the guest is magnetic, which may be an artefact.", "The clean CoSi parts more easily within itself, so this isn't where the joint would break, and its own atoms may also gain by staying on the other face."]}}, "structure": {"about": "The lowest form at the interface, relaxed in r²SCAN, in Å, from the guest outwards. The interface is normal to z.", "cell": [[8.764, 4.382, 0.0], [-4.382, 8.764, 0.0], [-0.445, -0.532, 22.014]], "atoms": "Si 0.00 0.00 0.00; Co 1.06 -1.79 -0.84; Ru -1.08 0.81 1.83; Si 2.12 0.51 -0.81; Co -1.15 -0.78 -1.98; Ru 1.71 -0.13 1.72; Si -2.45 0.39 -0.32; Si -1.47 -2.03 -0.01; Si -0.27 1.31 -2.29; Si -1.01 2.51 -0.01; Ru -0.31 -1.91 1.94; Co 1.05 2.51 -0.94; Ru 1.09 2.51 1.83; Si 1.10 -0.93 -2.99; Ru -3.09 -1.00 1.78; Si 3.29 -1.75 -0.03; Si -0.26 -3.09 -2.22; Co 1.97 1.32 -3.09; Co -0.32 -3.94 -0.10; Co -3.42 -1.80 -0.96; Ru 2.22 -2.84 1.76; Co 3.26 -0.91 -2.18; Ru 0.10 -0.41 4.01; Co -2.40 1.32 -3.10; Si 3.23 2.65 0.01; Co -3.24 2.50 -0.85; Co 4.19 0.40 -0.05; Co -1.17 3.49 -2.14; Ru -1.66 3.42 2.02; Co -0.22 0.37 -4.35; Ru -3.67 1.63 1.90; Si 1.89 -4.01 -0.57; Si -3.27 -0.87 -3.01; Ru 3.71 1.59 2.06; Ru -0.50 2.23 4.00; Co -4.61 0.40 -0.14; Ru 2.09 1.30 3.98; Co -0.30 4.69 -0.05; Si 1.10 3.49 -3.02; Ru -2.45 -3.67 1.75; Co 1.98 -3.07 -3.06; Ru -2.57 0.44 3.99; Si -2.51 -4.04 -0.82; Si -1.10 -1.74 -4.39; Si 4.11 1.28 -2.26; Ru 4.33 -1.03 2.03; Ru -1.97 -2.18 3.97; Co -2.40 -3.04 -3.07; Ru 2.69 -1.30 4.03; Ru 0.21 -4.59 2.08; Ru 0.71 -3.06 4.09; Si 1.91 4.77 -0.49; Co 3.19 3.54 -2.17; Si -1.10 2.64 -4.42; Si -4.65 1.28 -2.23; Si 1.91 0.44 -5.23; Ru 0.53 5.16 2.08; Ru 3.06 4.26 1.98; Si 4.12 -3.14 -2.18; Si -3.28 3.46 -2.99; Co 1.04 -1.79 -5.25; Si 3.28 -1.76 -4.40; Si -2.47 0.45 -5.23; Co -1.14 -5.27 -2.18; Co 5.45 -1.87 -0.79; Ru 1.54 3.93 4.05; Co -0.22 -3.98 -4.34; Si -5.36 2.59 -0.05; Co 1.04 2.59 -5.27; Ru -3.11 3.06 4.15; Co 4.16 0.39 -4.35; Si 3.28 2.65 -4.40; Ru -0.99 0.75 6.08; Ru -4.59 -1.26 4.04; Si 5.47 -0.95 -3.00; Ru 4.81 0.45 4.10; Co -4.61 0.40 -4.36; Ru 1.64 -0.15 6.18; Ru -1.39 -4.78 4.04; Ru -0.44 -1.87 6.12; Co -0.23 4.78 -4.35; Co -3.34 -1.78 -5.26; Ru 3.29 -3.89 4.06; Ru 1.04 2.46 6.14; Co -1.15 -0.87 -6.54; Ru -5.16 1.36 4.06; Si -0.27 1.27 -6.60; Co -3.34 2.59 -5.27; Co 1.97 5.71 -3.09; Si 1.92 -3.93 -5.21; Ru -1.95 -6.27 2.03; Ru -3.02 -1.05 6.12; Si -2.47 -3.93 -5.21; Ru 5.35 -2.16 4.19; Ru 2.24 -2.74 6.20; Ru -1.53 3.37 6.17; Si -0.28 -3.10 -6.59; Ru 3.68 1.62 6.08; Ru -3.61 1.57 6.20; Co 3.23 -0.88 -6.53; Si 1.91 4.83 -5.22; Si -5.48 2.64 -4.40; Co -1.14 3.51 -6.55; Si 1.09 -0.93 -7.41; Ru 4.21 -1.00 6.18; Ru -2.43 -3.64 6.19; Ru 0.15 -4.53 6.19; Co 5.42 -1.79 -5.27; Co 1.96 1.32 -7.47; Si 4.10 1.28 -6.59; Co -2.41 1.32 -7.46; Ru 0.45 5.08 6.15; Ru 3.09 4.29 6.12; Co 3.23 3.51 -6.55; Si -3.29 -0.91 -7.42; Si -4.66 1.27 -6.60; Si 1.10 3.45 -7.42; Ru 0.04 -0.39 8.26; Co 1.97 -3.06 -7.44; Si 4.11 -3.12 -6.59; Co -2.42 -3.04 -7.45; Co -1.15 -5.25 -6.53; Ru -2.47 0.37 8.17; Ru 2.20 1.40 8.16; Ru -0.54 2.20 8.36; Ru 0.62 -3.02 8.18; Co -0.22 0.39 -8.73; Ru -1.98 -2.16 8.29; Si -3.29 3.47 -7.39; Ru -1.79 -6.25 6.21; Ru 2.73 -1.28 8.48; Si -1.09 -1.74 -8.84; Ru 1.57 3.99 8.18; Si 5.48 -0.91 -7.40; Si -1.08 2.62 -8.82; Ru -3.08 3.17 8.26; Ru 4.70 0.49 8.22; Ru -4.68 -1.28 8.16; Si 3.30 -1.75 -8.77; Co -0.21 -3.98 -8.70; Co 1.97 5.70 -7.46; Co 4.17 0.41 -8.70; Ru 3.29 -3.91 8.29; Ru -1.37 -4.78 8.41; Si 1.91 0.44 -9.59; Si 3.29 2.63 -8.84; Co 1.05 -1.82 -9.66; Co -4.61 0.39 -8.74; Si -2.45 0.47 -9.62; Co -0.20 4.77 -8.73; Ru 5.39 -2.21 8.16; Ru -5.23 1.34 8.49; Co 1.05 2.58 -9.68; Si 0.75 -1.47 10.23; Co -3.35 -1.76 -9.68; Co 1.50 0.73 10.27; Co -3.36 2.62 -9.58; Si 1.94 -3.95 -9.57; Si -2.48 -3.90 -9.57; Si 0.68 3.02 10.22; Si -5.50 2.65 -8.78; Si -0.72 0.81 10.69; Co -2.95 0.98 10.30; Si -3.61 -1.35 10.20; Si 1.93 4.83 -9.61; Co 1.60 -3.64 10.30; Co -1.08 -0.78 -10.98; Co 5.42 -1.77 -9.63; Co -2.82 -3.55 10.33; Si -0.66 -3.55 10.72; Co 3.28 -0.82 -10.85; Si 3.69 0.80 10.75; Si 4.96 -1.28 10.24; Si -3.89 3.04 10.38; Co -1.08 3.54 -10.93; Co 1.54 5.24 10.29; Co 2.83 3.00 10.99; Si 3.73 -3.61 10.94; Co -1.17 -5.18 -10.89; Si -5.10 0.77 10.98"}, "notes_on_the_results": {"doubts": ["r²SCAN gives CoSi moments here that are probably that functional's error, and which have moved its values at such interfaces by up to about 30%. So the other methods are the better guide.", "In r²SCAN, at the interface, the cell without the guest is magnetic, which may be an artefact."]}, "run_times": ["relaxations with the learned potential PET-MAD, which propose the guest's sites, 3 runs (128 to 180 atoms): 69 to 346 s each on 16 vCPUs (AMD EPYC).", "r²SCAN relaxation, 15 runs (128 to 180 atoms): 76 to 967 s each on 8 vCPUs (AMD EPYC, Intel Xeon).", "r²SCAN single point, with a search for lower electronic states, in the DFT code, 13 runs (128 to 180 atoms): 32 to 241 s each on one H200.", "PBEsol stresses of the perfect crystal, for its lattice, in the DFT code (8 atoms): 11 s on 16 vCPUs (AMD EPYC).", "PBEsol single point, with a search for lower electronic states, in the DFT code, 2 runs (128 atoms): 222 to 246 s each on 16 vCPUs (AMD EPYC).", "RPBE stresses of the perfect crystal, for its lattice, in the DFT code (8 atoms): 11 s on 16 vCPUs (AMD EPYC).", "RPBE single point, with a search for lower electronic states, in the DFT code, 2 runs (128 atoms): 196 to 271 s each on 16 vCPUs (AMD EPYC).", "r²SCAN single point, with a search for lower electronic states, in the DFT code, in which at least one calculation stopped for want of memory (180 atoms): 9,975 s on 16 vCPUs (AMD EPYC).", "PBEsol single point, with a search for lower electronic states, in the DFT code, 3 runs (180 atoms): 17 to 30 s each on one H200.", "RPBE single point, with a search for lower electronic states, in the DFT code, 3 runs (180 atoms): 22 to 43 s each on one H200.", "r²SCAN relaxation, 4 runs (180 atoms): 33 to 91 s each on one H200.", "r²SCAN relaxation (180 atoms): 4,299 s on 16 vCPUs (Intel Xeon).", "r²SCAN single point, with a search for lower electronic states, in the DFT code, 4 runs (128 to 432 atoms): 41 to 196 s each on one H100.", "r²SCAN single point, with a search for lower electronic states, in the DFT code (180 atoms): 8,569 s on 32 vCPUs (Intel Xeon).", "PBEsol single point, with a search for lower electronic states, in the DFT code, 2 runs (180 atoms): 33 to 41 s each on one H100.", "RPBE single point, with a search for lower electronic states, in the DFT code, 2 runs (180 atoms): 70 to 184 s each on one H100.", "r²SCAN relaxation (432 atoms): 21 s on one H100."]}